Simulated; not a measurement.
{"series": "The step along [1-12] on Rh(110)", "what_changes": "the terraces' width", "about": "These values are gathered from the members' own records, and the series may have further members that aren't given here. A pair of members is compared in the methods that have both. The methods disagree on it if two put it in opposite orders, each by more than any stated margin, and it's otherwise too close to tell if one is within that margin. Signs are counted likewise. A percentage is null where the mean size is within the margin. Agreement between methods doesn't show that they're right.", "quantities": [{"quantity": "the step's energy, in meV/Å", "methods_and_checks": ["Single points in VASP on PBEsol's structures, each stretched to the method's own bulk lattice, at 0 K and with no reconstruction. The slabs are about 18 Å thick, with 0.3 eV of smearing. The method missed our check against 13 measured step energies: r²SCAN+rVV10 was within 20% on Cu, Ag, Pt and Pb, but far off on TiN(111) and Nb(110). Its dipoles were 28% and 76% under two measured ones."], "members": [{"member": "4.4 Å, on (5 3 -1)", "note": "In r²SCAN+rVV10, spin lowers the thinner slab by 11 meV for each period of step, so that method's values, which are without spin, aren't of its lowest state. The other methods weren't tried with spin. The thinner slab moves PBEsol's dipole of -0.021 debye by 0.011, so the dipoles are only rough.", "r²SCAN+rVV10": 71.5, "PBEsol": 70.0, "RPBE": 55.5, "LDA": 73.3}, {"member": "6.5 Å, on (7 5 -1)", "note": "In r²SCAN+rVV10, spin lowers the thinner slab by 12 meV for each period of step, so that method's values, which are without spin, aren't of its lowest state. The other methods weren't tried with spin. The thinner slab moves PBEsol's dipole of -0.019 debye by 0.024, so the dipoles are only rough.", "r²SCAN+rVV10": 64.1, "PBEsol": 63.4, "RPBE": 49.8, "LDA": 66.1}, {"member": "10.9 Å, on (11 9 -1)", "note": "In r²SCAN+rVV10, spin lowers the thinner slab by 40 meV for each period of step, so that method's values, which are without spin, aren't of its lowest state. The other methods weren't tried with spin. The thinner slab moves PBEsol's dipole of -0.009 debye by 0.064, so the dipoles are only rough.", "r²SCAN+rVV10": 64.2, "PBEsol": 63.0, "RPBE": 49.4, "LDA": 65.7}, {"member": "13.1 Å, on (13 11 -1)", "note": "A numerical check moves PBEsol's 288 meV by 47 meV, so the values may be off by about as much. In r²SCAN+rVV10, spin lowers the thinner slab by 57 meV for each period of step, so that method's values, which are without spin, aren't of its lowest state. The other methods weren't tried with spin. The thinner slab moves PBEsol's dipole of -0.002 debye by 0.076, so the dipoles are only rough.", "r²SCAN+rVV10": 63.5, "PBEsol": 62.2, "RPBE": 49.1, "LDA": 65.1}], "agreement": {"margin": 3.0, "all methods": {"on_each_member's_sign": {"agree": 4, "disagree": 0}, "on_each_pair's_order": {"agree": 3, "disagree": 0, "too_close_to_tell": 3}}, "PBEsol against r²SCAN+rVV10": {"on_each_member's_sign": {"agree": 4, "disagree": 0}, "on_each_pair's_order": {"agree": 3, "disagree": 0, "too_close_to_tell": 3}, "mean_difference": -1.17, "mean_absolute_difference_as_percent_of_the_mean_size": 1.8, "mean_absolute_difference_in_changes_between_members_as_percent_of_their_mean_size": 10.4}, "RPBE against r²SCAN+rVV10": {"on_each_member's_sign": {"agree": 4, "disagree": 0}, "on_each_pair's_order": {"agree": 3, "disagree": 0, "too_close_to_tell": 3}, "mean_difference": -14.9, "mean_absolute_difference_as_percent_of_the_mean_size": 22.6, "mean_absolute_difference_in_changes_between_members_as_percent_of_their_mean_size": 22.8}, "LDA against r²SCAN+rVV10": {"on_each_member's_sign": {"agree": 4, "disagree": 0}, "on_each_pair's_order": {"agree": 3, "disagree": 0, "too_close_to_tell": 3}, "mean_difference": 1.72, "mean_absolute_difference_as_percent_of_the_mean_size": 2.6, "mean_absolute_difference_in_changes_between_members_as_percent_of_their_mean_size": 7.1}}}, {"quantity": "the step's dipole, in debye for each period", "methods_and_checks": ["Single points in VASP on PBEsol's structures, each stretched to the method's own bulk lattice, at 0 K and with no reconstruction. The slabs are about 18 Å thick, with 0.3 eV of smearing. The method missed our check against 13 measured step energies: r²SCAN+rVV10 was within 20% on Cu, Ag, Pt and Pb, but far off on TiN(111) and Nb(110). Its dipoles were 28% and 76% under two measured ones."], "members": [{"member": "4.4 Å, on (5 3 -1)", "note": "In r²SCAN+rVV10, spin lowers the thinner slab by 11 meV for each period of step, so that method's values, which are without spin, aren't of its lowest state. The other methods weren't tried with spin. The thinner slab moves PBEsol's dipole of -0.021 debye by 0.011, so the dipoles are only rough.", "PBEsol": -0.021, "RPBE": -0.025, "LDA": -0.019}, {"member": "6.5 Å, on (7 5 -1)", "note": "In r²SCAN+rVV10, spin lowers the thinner slab by 12 meV for each period of step, so that method's values, which are without spin, aren't of its lowest state. The other methods weren't tried with spin. The thinner slab moves PBEsol's dipole of -0.019 debye by 0.024, so the dipoles are only rough.", "PBEsol": -0.019, "RPBE": -0.026, "LDA": -0.017}, {"member": "10.9 Å, on (11 9 -1)", "note": "In r²SCAN+rVV10, spin lowers the thinner slab by 40 meV for each period of step, so that method's values, which are without spin, aren't of its lowest state. The other methods weren't tried with spin. The thinner slab moves PBEsol's dipole of -0.009 debye by 0.064, so the dipoles are only rough.", "PBEsol": -0.009, "RPBE": -0.02, "LDA": -0.006}, {"member": "13.1 Å, on (13 11 -1)", "note": "A numerical check moves PBEsol's 288 meV by 47 meV, so the values may be off by about as much. In r²SCAN+rVV10, spin lowers the thinner slab by 57 meV for each period of step, so that method's values, which are without spin, aren't of its lowest state. The other methods weren't tried with spin. The thinner slab moves PBEsol's dipole of -0.002 debye by 0.076, so the dipoles are only rough.", "PBEsol": -0.002, "RPBE": -0.014, "LDA": 0.003}]}]}